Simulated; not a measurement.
{"formula": "Ag5SbTe6", "space_group": "C2/m", "property": "relaxed structure and formation energy", "method": {"name": "r²SCAN+rVV10", "program": "dft"}, "notes": ["A learned potential took the relaxation's first steps, and DFT finished it. No distortion of lower symmetry was looked for, except any that an order of spins or orbitals brings, so the crystal may be unstable against one.", "The values with spin–orbit coupling rest on a further run, with no atom moved. All the others leave it out.", "The hull is built from a list of measured and predicted phases of these elements, in the same method. Most of those were relaxed by a learned potential and then loosely by DFT, which in a few left the potential's cell as it was.", "In our tests the cohesive energies of 22 transition metals missed by 0.4 eV per atom on average, and a compound carries its elements' errors in proportion.", "The states at the Fermi level are averaged over about 0.1 eV.", "A label such as Ag1 counts that element's sites, in the structure's order.", "The formation energy is relative to fcc Ag, rhombohedral Sb and trigonal Te.", "Our list of phases has no other structure of this formula, so none was compared."], "values": {"formation_energy_eV_per_atom": -0.053, "energy_above_hull_meV_per_atom": 25, "cohesive_energy_eV_per_atom": 2.86, "band_gap_eV": 0.0, "states_at_fermi_level_per_eV_per_atom": 0.5, "unenhanced_sommerfeld_coefficient_mJ_per_K2_per_mol_of_atoms": 1.17, "density_g_per_cm3": 7.79, "volume_Å3_per_atom": 25.34, "magnetic_order": "none", "formation_energy_with_spin_orbit_eV_per_atom": -0.052, "band_gap_with_spin_orbit_eV": 0.0, "states_at_fermi_level_with_spin_orbit_per_eV_per_atom": 0.5, "dimensions_of_bonding": 3, "is_polar": false, "nearest_neighbours_Å": {"Ag–Te": 2.85, "Sb–Te": 2.99}, "neighbours": {"Ag1": "6 Te (2 at 2.92 and 4 at 2.94 Å) [AgTe₆ octahedron]", "Ag2": "6 Te (2 at 2.85, 2 at 2.93 and 2 at 2.97 Å) [AgTe₆ octahedron, angles 85 to 97°]", "Ag3": "6 Te (2 at 2.88, 2 at 2.89 and 2 at 3.07 Å) [AgTe₆ octahedron, angles 85 to 94°]", "Sb": "6 Te (4 at 2.99 and 2 at 3.00 Å) [SbTe₆ octahedron]", "Te1": "5 Ag (2 at 2.88, 1 at 2.92 and 2 at 2.93 Å) and 1 Sb at 3.00 Å", "Te2": "5 Ag at 2.85 to 3.07 Å and 1 Sb at 2.99 Å"}, "shortest_distances_of_other_pairs_Å": {"Ag–Ag": 3.88}, "lowest_mixture_of_other_formulas": [{"formula": "Ag2Te", "space_group": "P2_1/c", "share_of_atoms": 0.604, "formation_energy_eV_per_atom": -0.081, "structure_is_from": "the Materials Project"}, {"formula": "AgSb6Te10", "space_group": "R-3m", "share_of_atoms": 0.236, "formation_energy_eV_per_atom": -0.124, "structure_is_by_analogy": true}, {"formula": "Te", "share_of_atoms": 0.16}], "energy_above_that_mixture_meV_per_atom": 25}, "structure": {"cell": {"a": 7.198, "b": 12.454, "c": 7.222, "beta": 110.05}, "sites": [["Ag", "2a", 0, 0, 0], ["Ag", "4g", 0, 0.3442, 0], ["Ag", "4h", 0, 0.1706, 0.5], ["Sb", "2d", 0, 0.5, 0.5], ["Te", "4i", 0.2314, 0, 0.738], ["Te", "8j", 0.2449, 0.3297, 0.764]], "relaxed_in": "r²SCAN+rVV10", "before_relaxation": {"source": "a calculated one from the Alexandria database", "space_group": "C2/m", "cell": {"a": 7.351, "b": 12.522, "c": 7.331, "beta": 110.1}, "sites": [["Ag", "2a", 0, 0, 0], ["Ag", "4g", 0, 0.3453, 0], ["Ag", "4h", 0, 0.1726, 0.5], ["Sb", "2d", 0, 0.5, 0.5], ["Te", "4i", 0.2219, 0, 0.7297], ["Te", "8j", 0.2365, 0.3291, 0.7687]]}}, "notes_on_the_results": {"notes": ["Through their 6 Te, Ag1 and Ag2 each share edges with 10 Ag and 2 Sb, and corners with 4 Ag (Ag–Te–Ag 174 to 176°) and 2 Sb. Through its 6 Te, Ag3 shares edges with 9 Ag and 3 Sb, and corners with 6 Ag (Ag–Te–Ag 174 to 176°). Through its 6 Te, Sb shares edges with 12 Ag, and corners with 6 Ag.", "No lower state came from starting with parallel spins."], "on_the_method": {"known_error": "On compounds with a large volume per atom in our tests, it missed measured formation enthalpies by 0.06 eV per atom and volumes by 1.7% on average. Its competing phases and elements may have used any of our builds. Put on one zero, their energies agreed within 0.13 meV per atom in nine of ten, but about one magnetic run in fifty ended in another state."}}, "run_times": {"relaxation_and_ground_state": ["The learned potential PET-MAD, first guess at the structure, which DFT may not use (12 atoms): 11 s on 4 vCPUs (Intel Xeon).", "r²SCAN+rVV10 single point, 2 runs (12 atoms): 22 s (96 k-points, light settings) and 26 s (36 k-points, spin-polarised) on 4 vCPUs (AMD EPYC).", "r²SCAN+rVV10 single point, 3 runs (12 atoms): from 10 s (96 k-points, spin-polarised, light settings) to 19 s (288 k-points) on 16 vCPUs (AMD EPYC), summing to 39 s.", "r²SCAN+rVV10 relaxation, 2 runs (12 atoms): 19 s (5×5×5 k-mesh, 6 steps) and 28 s (288 k-points, 5 steps) on 16 vCPUs (AMD EPYC).", "r²SCAN+rVV10 single point with band energies (12 atoms, 160 k-points, bands at 241 k-points): 24 s on 16 vCPUs (AMD EPYC).", "r²SCAN+rVV10 single point with density of states (12 atoms, 4×4×4 k-mesh, 8×8×8 k-mesh for the density of states): 15 s on 16 vCPUs (Intel Xeon).", "r²SCAN+rVV10+SOC single point with density of states (12 atoms, 4×4×4 k-mesh, 8×8×8 k-mesh for the density of states): 51 s on 16 vCPUs (AMD EPYC).", "Together these used 51 vCPU-minutes."]}}